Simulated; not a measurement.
{"material": "amorphous SiO₂/largely crystalline HfO₂ with an oxide layer of 75% Pr and 25% P", "family": "dipole layers between amorphous silica and largely crystalline hafnia", "design": {"dopant": "Pr", "codopant": "P", "share": 25}, "added_cations_1e14_per_cm2": {"P": 1.81, "Pr": 5.44}, "method": "Learned potentials made this structure. NEP89 quenched the two films, and PET-MAD relaxed them, and then, with every mass set to 25 u, melted the middle of the stack at 5000 K, held it at 3200 K for 4.5 ps, cooled it to 1400 K in 9 ps and then to 100 K, and relaxed it. r²SCAN in our DFT code at 500 eV (PAW, Γ point, dipole correction) then relaxed it for up to 12 steps, towards 0.12 eV/Å. Atoms tagged 0 stayed where the potentials put them, and those tagged 2 moved as one body. The undoped stacks' and crystalline oxides' values were calculated beforehand in our DFT code, with the same PAW files. A threshold shift is the vacuum step of a blank, which is the same stack with a layer of HfO₂, less this stack's. The learned potential is poor for open 4f shells, so it melted La in place of Pr, and only the DFT relaxation tells the two apart. There Pr is trivalent, with its 4f electrons held in the core, so their levels are left out of the gap. In trials with P alone, no chain of bonds joined the silica to the hafnia in 3 of 16 cells. The shift of such a cell is that of two separate faces with the oxide between them, and not of a bonded gate stack.", "check_against_measurements": "This method missed its check: for six elements, differences between mean shifts were 0.32 V off, where 0.25 was allowed and predicting no change gives 0.44. That supports a large change's direction, and not its size. The other quantities are unchecked. No measured shift was compared for P. No measured shift was compared for Pr.", "limits": "There is no silicon channel, gate metal or fixed charge, and the layer was put at the interface by hand. The potentials have no explicit long-range electrostatics. PET-MAD's energies favour large dipoles more than r²SCAN's do, so it probably exaggerates differences between layers. The slab's free faces can set its gap. The melt's height is fixed by an assumed volume for each oxide, which the added thickness mostly repeats.", "note": "This is one small glass. Its step scatters from glass to glass by 0.6 to 1.2 V, depending on the layer, so only the mean of many is a prediction. A state's shares are as our DFT code divides it among the atoms, and another division would give other shares.", "caution": "Some of these results are doubtful; see the notes after them.", "zero_of_the_shifts": "The blank only adds HfO₂ to HfO₂, which should shift nothing, yet its vacuum step lies 0.26 ± 0.05 V from that of the stack with no layer, for an unknown cause. So the zero of these shifts is unsure by about that much, and those from the blank were mostly more negative than the measured ones.", "threshold_shift_of_all_cells_V": {"mean": -0.484, "standard_error": 0.085, "cells": 127, "mean_from_the_stack_with_no_layer": -0.223}, "r2SCAN": {"vacuum_step_hafnia_less_silica_eV": -0.34, "slab_gap_eV": 4.384, "highest_filled_state_shares": {"O": 0.96, "Si": 0.0, "Hf": 0.04, "Pr": 0.0, "P": 0.0}, "lowest_empty_state_shares": {"O": 0.4, "Si": 0.0, "Hf": 0.6, "Pr": 0.0, "P": 0.0}, "threshold_shift_V": -1.21, "largest_force_left_eV_per_angstrom": 0.072, "dopants": {"P": {"effective_coordination_number": 3.95, "oxygen_bond_angstrom": 1.543, "share_of_its_oxygens_on_Si": 0.25, "share_of_its_oxygens_on_Hf": 0.25}, "Pr": {"effective_coordination_number": 5.94, "oxygen_bond_angstrom": 2.43, "share_of_its_oxygens_on_Si": 0.36, "share_of_its_oxygens_on_Hf": 0.44}}, "Si_O_Si_bridges": 44, "oxygens_on_one_Si": 8, "O_O_bonds": 0}, "structure_from_the_learned_potentials": {"cell_angstrom": [10.5, 10.5, 30.0], "elements": "O O Si O O O O O O O Si O O O Si Si O O Si Si O O Si Si O O Si O Si Si O Si Si Si Si Si O Si Si O Si O Si O O O O O Si O O O O O O Si O O O O O O O Si O O Si O O O O O Hf O O Hf O O O O O Hf Hf Hf O Hf O O O O Hf O O O Hf O O Hf Hf O O O O O O O Hf O O O Hf Hf Hf O O O O O O O O Hf O O O Hf Hf Hf O Hf O Hf O O Hf O O O O Hf Hf Hf O O O O O O O Pr Pr O O Pr P O O Pr Pr O O O P O O Pr", "tags": "0101110100101101000010010111110001110000000001010000111101111101111110002112122122111122222122111122112112122111211221212211211212222112112212211111111111111111111111", "positions_angstrom": [[8.918, 8.432, 8.593], [1.592, 5.617, 12.168], [9.775, 1.052, 7.36], [7.873, 10.214, 10.363], [10.046, 8.712, 10.827], [5.607, 0.865, 11.246], [4.837, 8.443, 8.191], [8.881, 4.376, 12.05], [6.283, 1.078, 8.807], [0.777, 1.049, 6.772], [6.731, 7.906, 12.274], [5.702, 6.305, 5.763], [1.903, 1.812, 9.484], [4.746, 6.618, 10.182], [7.134, 6.383, 6.635], [1.984, 6.97, 13.052], [3.78, 4.45, 5.508], [2.109, 9.531, 5.647], [1.842, 8.138, 6.489], [5.511, 2.351, 8.161], [9.815, 9.893, 13.259], [2.535, 3.349, 7.462], [4.111, 5.93, 6.159], [8.866, 3.447, 10.689], [6.579, 3.515, 7.939], [1.358, 8.342, 12.507], [0.504, 1.393, 10.16], [3.607, 7.121, 12.696], [0.264, 9.467, 12.064], [8.622, 8.776, 10.134], [4.159, 5.885, 7.782], [8.142, 3.76, 7.661], [2.794, 3.078, 9.031], [1.652, 2.856, 13.932], [2.475, 4.376, 11.617], [9.378, 4.458, 13.644], [8.94, 2.442, 7.06], [2.239, 0.499, 6.345], [9.228, 8.556, 7.003], [8.087, 7.658, 6.233], [5.133, 6.892, 8.626], [8.111, 5.044, 6.636], [3.501, 2.99, 6.197], [4.367, 2.756, 9.23], [4.866, 2.257, 6.687], [0.845, 0.303, 11.291], [2.849, 6.98, 5.84], [8.303, 3.483, 14.474], [3.508, 9.333, 8.521], [3.264, 0.193, 7.627], [6.653, 6.576, 8.177], [2.259, 8.384, 8.058], [7.69, 7.746, 10.978], [0.262, 3.634, 13.9], [2.199, 2.929, 12.343], [4.518, 10.114, 11.416], [0.204, 7.961, 6.545], [2.349, 4.285, 10.013], [4.078, 4.699, 11.93], [6.071, 6.403, 12.458], [5.445, 8.83, 11.773], [3.753, 0.109, 12.724], [8.663, 4.085, 9.172], [6.927, 0.995, 10.293], [3.647, 9.79, 10.077], [10.295, 2.703, 10.803], [4.633, 6.237, 11.759], [7.644, 2.35, 10.827], [2.943, 3.476, 14.654], [9.102, 10.183, 6.75], [2.8, 1.732, 5.415], [9.939, 0.973, 8.979], [10.305, 7.994, 24.159], [7.016, 7.911, 18.464], [8.225, 2.789, 20.086], [6.804, 2.746, 24.161], [1.536, 0.846, 20.791], [1.557, 4.039, 24.533], [3.304, 1.271, 22.772], [1.458, 5.285, 17.091], [10.303, 9.245, 22.575], [3.304, 2.745, 24.159], [5.06, 8.35, 17.94], [10.366, 7.358, 20.391], [5.126, 8.13, 20.132], [8.627, 4.514, 19.146], [8.555, 1.6, 24.585], [3.304, 6.522, 22.773], [6.806, 6.521, 22.773], [8.553, 9.289, 24.533], [8.555, 5.408, 23.06], [8.589, 0.456, 21.038], [10.305, 6.523, 22.769], [1.553, 1.598, 24.583], [1.591, 9.971, 18.923], [3.108, 8.598, 18.621], [6.707, 5.31, 19.108], [10.096, 1.712, 20.448], [3.305, 7.995, 24.16], [5.054, 1.599, 24.585], [1.495, 5.943, 20.803], [2.255, 9.475, 14.992], [10.304, 1.272, 22.773], [7.065, 0.308, 18.794], [10.136, 0.427, 18.973], [5.055, 6.849, 24.585], [4.78, 4.504, 19.365], [6.804, 9.244, 22.577], [10.304, 3.996, 22.579], [4.699, 7.301, 16.32], [6.843, 7.001, 20.359], [8.592, 9.372, 18.533], [6.806, 7.994, 24.16], [2.9, 3.546, 19.863], [0.064, 3.409, 19.374], [5.05, 4.039, 24.534], [8.551, 4.041, 24.535], [5.025, 0.474, 21.024], [6.805, 1.272, 22.773], [3.263, 0.796, 18.812], [8.557, 6.848, 24.585], [5.054, 0.158, 23.06], [10.116, 5.934, 18.836], [1.56, 8.53, 20.593], [3.304, 3.995, 22.575], [3.454, 1.706, 20.496], [6.821, 1.291, 20.471], [1.553, 0.159, 23.058], [5.012, 5.788, 21.001], [5.054, 5.409, 23.061], [5.054, 9.289, 24.533], [8.553, 0.16, 23.06], [6.804, 3.994, 22.577], [5.368, 2.594, 19.743], [3.273, 7.401, 20.462], [1.552, 9.289, 24.531], [8.871, 8.985, 16.608], [4.418, 3.869, 17.533], [3.305, 9.243, 22.576], [10.305, 2.745, 24.161], [1.499, 4.829, 19.045], [1.554, 5.409, 23.061], [1.553, 6.848, 24.585], [8.56, 8.244, 20.364], [3.38, 6.014, 18.943], [0.059, 8.44, 18.595], [9.465, 5.874, 14.361], [1.338, 1.353, 14.571], [8.246, 4.212, 16.975], [8.27, 10.312, 14.819], [10.446, 6.888, 16.196], [6.131, 3.449, 15.592], [7.113, 8.499, 13.698], [3.521, 5.338, 16.028], [2.141, 0.37, 15.565], [5.383, 9.845, 16.787], [3.569, 0.989, 15.586], [4.655, 9.152, 14.599], [4.855, 2.152, 13.514], [6.057, 0.624, 14.376], [8.57, 5.693, 20.876], [1.437, 0.294, 16.912], [7.636, 3.277, 15.891], [7.84, 1.824, 16.33], [1.815, 6.694, 14.622], [5.286, 1.592, 17.271]]}, "structure_after_r2SCAN": {"cell_angstrom": [10.5, 10.5, 30.0], "elements": "O O Si O O O O O O O Si O O O Si Si O O Si Si O O Si Si O O Si O Si Si O Si Si Si Si Si O Si Si O Si O Si O O O O O Si O O O O O O Si O O O O O O O Si O O Si O O O O O Hf O O Hf O O O O O Hf Hf Hf O Hf O O O O Hf O O O Hf O O Hf Hf O O O O O O O Hf O O O Hf Hf Hf O O O O O O O O Hf O O O Hf Hf Hf O Hf O Hf O O Hf O O O O Hf Hf Hf O O O O O O O Pr Pr O O Pr P O O Pr Pr O O O P O O Pr", "tags": "0101110100101101000010010111110001110000000001010000111101111101111110002112122122111122222122111122112112122111211221212211211212222112112212211111111111111111111111", "positions_angstrom": [[8.918, 8.432, 8.593], [1.605, 5.666, 12.04], [9.775, 1.052, 7.36], [7.888, 10.224, 10.358], [10.011, 8.675, 10.844], [5.605, 0.862, 11.219], [4.837, 8.443, 8.191], [8.813, 4.437, 11.945], [6.283, 1.078, 8.807], [0.777, 1.049, 6.772], [6.703, 7.908, 12.208], [5.702, 6.305, 5.763], [1.897, 1.827, 9.48], [4.725, 6.63, 10.174], [7.134, 6.383, 6.635], [1.968, 7.0, 12.954], [3.78, 4.45, 5.508], [2.109, 9.531, 5.647], [1.842, 8.138, 6.489], [5.511, 2.351, 8.161], [9.915, 9.838, 13.265], [2.535, 3.349, 7.462], [4.111, 5.93, 6.159], [8.848, 3.444, 10.665], [6.579, 3.515, 7.939], [1.485, 8.374, 12.298], [0.499, 1.408, 10.154], [3.628, 7.059, 12.746], [0.303, 9.454, 12.021], [8.61, 8.774, 10.127], [4.159, 5.885, 7.782], [8.142, 3.76, 7.661], [2.794, 3.078, 9.031], [1.604, 2.918, 13.744], [2.473, 4.414, 11.518], [9.308, 4.47, 13.524], [8.94, 2.442, 7.06], [2.239, 0.499, 6.345], [9.228, 8.556, 7.003], [8.087, 7.658, 6.233], [5.133, 6.892, 8.626], [8.111, 5.044, 6.636], [3.501, 2.99, 6.197], [4.367, 2.756, 9.23], [4.866, 2.257, 6.687], [0.835, 0.293, 11.241], [2.849, 6.98, 5.84], [8.351, 3.328, 14.278], [3.508, 9.333, 8.521], [3.264, 0.193, 7.627], [6.653, 6.576, 8.177], [2.259, 8.384, 8.058], [7.618, 7.746, 10.885], [0.256, 3.758, 13.719], [2.154, 2.948, 12.162], [4.495, 10.137, 11.372], [0.204, 7.961, 6.545], [2.351, 4.347, 9.915], [4.083, 4.678, 11.856], [6.08, 6.396, 12.413], [5.384, 8.826, 11.743], [3.685, 0.167, 12.622], [8.663, 4.085, 9.172], [6.93, 0.993, 10.286], [3.621, 9.806, 10.052], [10.271, 2.699, 10.804], [4.635, 6.22, 11.746], [7.635, 2.346, 10.813], [2.905, 3.558, 14.424], [9.102, 10.183, 6.75], [2.8, 1.732, 5.415], [9.939, 0.973, 8.979], [10.139, 7.891, 23.759], [6.85, 7.874, 18.165], [8.074, 2.727, 19.75], [6.638, 2.643, 23.761], [1.38, 0.773, 20.406], [1.391, 3.936, 24.133], [3.138, 1.168, 22.372], [1.246, 5.174, 16.779], [10.137, 9.142, 22.175], [3.138, 2.642, 23.759], [4.899, 8.3, 17.639], [10.214, 7.299, 20.07], [4.95, 8.061, 19.822], [8.476, 4.457, 18.818], [8.389, 1.497, 24.186], [3.138, 6.419, 22.374], [6.64, 6.418, 22.373], [8.387, 9.186, 24.133], [8.389, 5.306, 22.661], [8.425, 0.355, 20.634], [10.139, 6.42, 22.37], [1.387, 1.495, 24.184], [1.447, 9.921, 18.589], [2.924, 8.509, 18.281], [6.56, 5.258, 18.768], [9.927, 1.643, 20.076], [3.139, 7.892, 23.76], [4.888, 1.496, 24.185], [1.341, 5.863, 20.44], [2.254, 9.537, 14.726], [10.138, 1.169, 22.373], [6.905, 0.282, 18.447], [9.983, 0.381, 18.599], [4.889, 6.746, 24.185], [4.627, 4.441, 18.969], [6.638, 9.141, 22.177], [10.138, 3.893, 22.179], [4.597, 7.301, 15.985], [6.671, 6.931, 20.016], [8.422, 9.342, 18.284], [6.64, 7.891, 23.76], [2.751, 3.466, 19.448], [-0.111, 3.339, 19.022], [4.884, 3.937, 24.134], [8.385, 3.938, 24.135], [4.872, 0.415, 20.639], [6.639, 1.169, 22.374], [3.143, 0.703, 18.462], [8.391, 6.745, 24.186], [4.888, 0.056, 22.66], [9.946, 5.891, 18.492], [1.402, 8.464, 20.268], [3.138, 3.892, 22.175], [3.304, 1.64, 20.117], [6.661, 1.254, 20.127], [1.387, 0.056, 22.658], [4.83, 5.71, 20.617], [4.888, 5.306, 22.661], [4.888, 9.186, 24.134], [8.387, 0.057, 22.66], [6.638, 3.891, 22.177], [5.22, 2.533, 19.356], [3.1, 7.32, 20.099], [1.386, 9.186, 24.131], [8.707, 8.961, 16.366], [4.367, 3.85, 17.134], [3.138, 9.14, 22.176], [10.138, 2.642, 23.761], [1.318, 4.735, 18.702], [1.388, 5.306, 22.661], [1.387, 6.746, 24.186], [8.405, 8.161, 20.054], [3.215, 5.94, 18.529], [-0.097, 8.389, 18.281], [9.235, 5.868, 14.246], [1.277, 1.417, 14.339], [8.105, 4.218, 16.681], [8.215, 10.359, 14.655], [10.238, 6.898, 16.038], [6.088, 3.399, 15.217], [7.117, 8.542, 13.591], [3.308, 5.405, 15.83], [2.08, 0.413, 15.309], [5.205, 9.819, 16.556], [3.481, 1.082, 15.379], [4.625, 9.183, 14.406], [4.759, 2.197, 13.394], [6.018, 0.638, 14.267], [8.413, 5.615, 20.527], [1.301, 0.303, 16.612], [7.558, 3.23, 15.632], [7.73, 1.812, 16.18], [1.625, 6.76, 14.49], [5.234, 1.57, 16.971]]}, "notes_on_the_results": {"known_limit": "Where our DFT code holds a lanthanide's 4f shell in the core, it uses pslibrary's PAW files with an added f projector. That projector was set by agreement with VASP, so a repeat in VASP isn't wholly independent. "}, "run_times": ["melt and quench of 2 cells with the learned potential PET-MAD, 64 runs (166 atoms): 2,110 to 5,185 s each on 4 vCPUs (AMD EPYC, Intel Xeon).", "r²SCAN relaxation in our DFT code, 127 runs (166 atoms): 153 to 1,042 s each on 16 vCPUs (AMD EPYC, Intel Xeon).", "HSE06 single point in our DFT code, 4 runs (166 atoms): 473 to 722 s each on 16 vCPUs (AMD EPYC)."]}